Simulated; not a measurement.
{"material": "amorphous Pb₄₆Ga₄₀Te₁₄ oxide", "nominal_atomic_percent": {"Ga": 17.09, "O": 57.26, "Pb": 19.66, "Te": 5.98}, "how_its_cells_were_made": "The learned potential PET-MAD-S 1.6 cooled 6 melts of about 100 atoms (starting temperature 3400 to 3800 K) at 75 to 84 K/ps, with its pressure corrected to DFT's, to 45% of their starting temperature, and then to 300 K in a few ps. VASP, in r²SCAN+rVV10 without spin, then relaxed each glass's atoms and volume at 0 K. Springs kept the hot anions from pairing. So fast a quench leaves more disorder than a real glass has, and the composition may really crystallise or unmix.", "cell": "Number 5 of 6. One cell's values scatter about the glass's.", "atoms_in_the_cell": {"Ga": 18, "O": 59, "Pb": 20, "Te": 6}, "structure": {"method": "A learned potential's quench, last relaxed in r²SCAN+rVV10 by our DFT code.", "cubic_cell_side_angstrom": 11.906, "positions_angstrom": {"Ga": [[7.61, 4.35, 7.47], [4.62, 7.77, 10.53], [10.14, 9.79, 9.96], [5.13, 5.12, 9.06], [9.05, 6.08, 1.5], [3.18, 1.11, 4.84], [2.88, 4.14, 3.8], [11.34, 11.47, 0.43], [0.9, 2.66, 6.01], [3.96, 9.9, 4.48], [5.75, 1.09, 6.86], [10.86, 8.39, 0.67], [8.95, 0.27, 1.92], [6.18, 10.7, 2.06], [0.42, 0.56, 9.71], [11.09, 6.86, 8.03], [5.55, 0.88, 11.68], [4.89, 3.78, 6.31]], "O": [[6.05, 0.55, 5.1], [10.57, 3.04, 4.18], [6.48, 2.41, 11.25], [4.84, 9.91, 6.13], [10.45, 7.2, 2.02], [1.28, 1.91, 10.56], [1.38, 1.01, 5.45], [8.36, 2.05, 2.27], [11.31, 7.63, 6.33], [11.03, 8.61, 8.88], [4.46, 9.57, 10.08], [10.85, 1.34, 8.92], [6.7, 11.78, 10.61], [8.49, 7.21, 5.12], [9.55, 8.81, 11.39], [4.98, 0.05, 8.32], [3.79, 0.65, 11.37], [0.08, 8.79, 3.93], [1.55, 0.02, 8.34], [3.31, 2.33, 3.45], [3.18, 11.45, 3.94], [5.61, 9.76, 3.55], [9.69, 0.37, 0.22], [9.19, 6.63, 7.84], [7.77, 7.26, 2.12], [11.24, 5.01, 7.19], [4.43, 4.58, 4.73], [4.54, 6.88, 8.89], [0.99, 0.24, 1.13], [1.51, 9.68, 6.26], [2.87, 8.48, 4.15], [1.28, 3.16, 7.83], [0.34, 7.43, 11.84], [2.22, 5.1, 2.43], [4.03, 1.92, 6.3], [9.04, 3.19, 8.06], [6.24, 5.4, 6.54], [4.0, 4.26, 7.88], [1.57, 4.14, 5.21], [6.03, 6.99, 11.44], [7.37, 0.29, 7.69], [5.77, 0.53, 1.59], [0.39, 6.2, 9.32], [9.12, 4.59, 2.58], [11.2, 9.99, 1.53], [8.79, 10.85, 9.32], [7.97, 10.78, 2.47], [8.55, 4.33, 5.72], [5.45, 9.59, 0.82], [6.43, 2.86, 6.91], [6.99, 8.23, 7.33], [6.96, 4.94, 9.14], [11.06, 2.45, 6.61], [11.61, 10.92, 10.55], [3.13, 7.57, 11.6], [9.39, 5.72, 11.61], [10.51, 0.78, 2.82], [4.59, 4.36, 10.69], [5.11, 3.72, 1.42]], "Pb": [[3.43, 10.27, 8.04], [2.3, 2.01, 0.65], [8.03, 7.03, 10.26], [0.62, 11.28, 3.23], [1.33, 8.18, 10.0], [1.93, 5.29, 7.31], [9.41, 8.75, 3.32], [5.6, 7.49, 1.69], [10.58, 5.32, 4.96], [11.63, 5.28, 11.33], [6.91, 10.5, 5.26], [8.77, 1.27, 10.14], [8.93, 2.07, 5.76], [3.1, 2.0, 8.97], [5.74, 2.25, 3.15], [2.11, 7.18, 1.85], [3.42, 10.25, 0.07], [0.09, 11.38, 6.73], [7.05, 5.4, 4.37], [5.02, 7.35, 6.67]], "Te": [[6.74, 10.89, 8.94], [1.17, 8.11, 5.25], [6.09, 4.17, 11.83], [8.77, 8.13, 6.75], [10.98, 3.33, 8.34], [10.12, 2.83, 2.38]]}}, "density": {"method": "The volume that VASP's r²SCAN+rVV10 gave after the learned potential's quench.", "known_error": "It was 4% from the measured density (root mean square) in 45 oxide glasses and dense films.", "g_per_cm3": 6.99}, "thermal_conductivity": {"method": "Calculated by the harmonic theory of Allen and Feldman, in r²SCAN+rVV10 without spin, by our plane-wave PAW DFT code. That relaxed the cell's atoms again at its volume, to 0.003 eV/Å, and found its force constants by perturbation theory, at 500 eV and Γ. They were interpolated to 4×4×4 wavevectors, with the long-ranged forces of the Born charges. A mode's diffusivity sums its couplings to the others by the heat flux, and we gave that sum's delta function a Gaussian's standard deviation of 0.79 meV, which is four spacings of the lower half of the modes. The modes have Bose–Einstein statistics, and the structure is frozen at every temperature. Anharmonicity, the long free paths of sound waves, any electrons' heat and a film's interfaces are left out.", "known_error": "It usually reads low, and it failed its check on films. For about 55 bulk oxide glasses at room temperature, it gave a median 0.8 of the measured value, and 0.65 to 1.1 for eight in ten. About a quarter of those were measured as diffusivities, which we multiplied by our own heat capacities. For 19 oxide and nitride films the median was 0.8 too, but that range was 0.5 to 1.6, and it predicted the changes between one laboratory's films no better than assuming none. In–Zn and In–Ga–Zn oxides read 0.45 to 0.75, and no oxide of Hf or Zr could be checked. Other temperatures are nearly unchecked, and the cold values can be much lower still, as Si₃N₄'s was at 100 K.", "at_300_k_w_per_m_k": 0.451, "along_x_y_and_z_at_300_k_w_per_m_k": [0.445, 0.452, 0.457], "by_temperature_w_per_m_k": {"100 K": 0.277, "150 K": 0.348, "200 K": 0.395, "250 K": 0.428, "300 K": 0.451, "400 K": 0.479, "500 K": 0.494, "600 K": 0.503}}, "dielectric_response": {"method": "Perturbation theory in r²SCAN+rVV10 by our DFT code, on a shifted 2×2×2 mesh, with the ions' part from the harmonic modes at Γ. One soft mode can dominate that part in a cell.", "known_error": "These weren't themselves checked against measurements. In 356 oxide cells both constants were a median 2% above those of a method in VASP, whose static constant erred by about 25% against measured oxides. That one was 1.6 to 1.8 times too high for five of nine films with much La or Zr, and only 0.4 to 0.6 of the four highest measured constants, those of Nb₂O₅, SrTa₂O₆, LaLuO₃ and a bismuth borate.", "electronic_dielectric_constant": 4.54, "static_dielectric_constant": 31.0, "mean_born_charges_e": {"Ga": 2.92, "O": -2.29, "Pb": 2.97, "Te": 3.83}}, "run_times": ["r²SCAN+rVV10 relaxation, perturbation theory with a field and Allen–Feldman sums in our DFT code (103 atoms): 857 s on 16 vCPUs (AMD EPYC)."]}